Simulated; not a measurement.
{"formula": "ErAu2", "space_group": "I4/mmm", "property": "optical response and colour of a metal", "method": {"name": "r²SCAN", "program": "our DFT code", "known_error": "In our tests on 21 metals, its reflectance near 633 nm missed the measured one by 4 percentage points in the median, but by 19 to 28 in copper, TiN and AuAl₂, and in an earlier test by 38 in VN."}, "notes": ["The spectrum is that of independent particles, without local fields or spin–orbit coupling. The free electrons' damping isn't calculated, but taken as 0.1 eV. The transitions between bands are smeared by 0.1 eV, and their lifetimes, which would smooth peaks and dips, are left out.", "A reflectance is a flat surface's at normal incidence, and the colour is that of its mirror reflection in daylight. They and ε are means over polarisations. The film is free-standing and has that mean ε, and the sunlight is AM1.5G. The sphere is far smaller than the wavelength, and a value for a range is a mean over photon energy. The dip is the lowest clear local minimum from 390 to 750 nm, and its place is only rough.", "r²SCAN puts the filled d bands of Au too high, so any transitions from them begin too low, in a true metal by some tenths of an eV. The 4f electrons of Er are held in the core, so every transition from or to them is missing.", "The lowest plasmon is taken as the first energy at which ε₁ rises through zero with an ε₂ under 2, or under 5 if that zero is sharp. The strongest peak of energy loss can lie far higher. Over 8 eV ε₁ often grazes zero, so the plasmon can be many eV wide, and another zero could have counted. Its energy hasn't been tested against measurement.", "The remaining notes are on the crystal's structure and ground state.", "Er is calculated as trivalent, with its 4f electrons held in the core, so their moment and levels are left out. Its PAW file is pslibrary's, regenerated with an added f projector that was set by agreement with VASP.", "The ground state's values with spin–orbit coupling are our DFT code's without it, plus the changes that VASP finds in r²SCAN, since our DFT code can't add it with our PAW files that hold 4f electrons in the core."], "structure": {"cell": {"a": 3.686, "c": 8.933}, "sites": [["Er", "2a", 0, 0, 0], ["Au", "4e", 0, 0, 0.3354]], "relaxed_in": "r²SCAN", "starting_structure": "a measured one from the Crystallography Open Database"}, "values": {"unscreened_plasma_energy_of_free_electrons_eV": 5.14, "least_unscreened_plasma_energy_over_polarisations_eV": 5.08, "polarisation_of_plasmon_and_onset": "none, as they are those of the mean ε", "lowest_plasmon_eV": 11.23, "interband_onset_eV": null, "reflectance_percent": {"450 nm": 39, "550 nm": 59, "633 nm": 55, "650 nm": 54}, "permittivity_at_633_nm": {"ε1": 3.8, "ε2": 25}, "dip_in_reflectance": {"wavelength_nm": 440, "reflectance_percent": 38}, "interband_ε2": {"0.5 eV": 7.1, "0.75 eV": 9.0, "1 eV": 9.0, "1.25 eV": 12, "1.5 eV": 17, "2 eV": 25, "3 eV": 11, "5 eV": 8.5}, "colour_CIELAB": {"L*": 80, "a*": -7, "b*": 17, "C*": 18}, "sunlight_absorbed_by_an_opaque_piece_percent": 47, "daylight_through_a_10_nm_film_percent": 24, "width_of_hyperbolic_range_eV": 0.0, "absorption_of_a_small_sphere_in_water_um2_per_um3": {"400 to 700 nm": 18, "700 to 1350 nm": 6.8}, "mean_interband_ε2_from_800_to_2500_nm": 11}, "ground_state": {"method": "r²SCAN", "program": "our DFT code", "energy_above_hull_meV_per_atom": 0, "magnetic_order_without_4f_moments": "none"}, "notes_on_the_results": {"notes": ["The free electrons' plasma energy is 5.14 eV (5.1 across c and 5.3 along c). The mean ε₁ first rises through zero at 1.09 eV, but with an ε₂ of 12 that is too damped to count as a plasmon. The lowest zero that is sharp, or has little loss, is the plasmon at 11.23 eV.", "Up to 8 eV, the mean ε₂ of the transitions between bands has local peaks of 25 at 2.0 eV, 12 at 3.2 eV, 9.5 at 4.8 eV and 9.3 at 6.4 eV. It is already over 1 at 0.3 eV, the lowest energy that is looked at, so no onset is given. A clear window, in which it stays under 1 just above the plasmon, is looked for only where the plasmon lies under 5 eV.", "At 633 nm, by axis, ε is 5.7 + 27i across c and −0.15 + 20i along c. Depending on the polarisation, it reflects 56% across c and 53% along c, a contrast of 2 points by the unrounded values.", "Between 0.5 and 5 eV, a small sphere of it in water absorbs with its most prominent peak at 3.76 eV, where its cross-section for each volume is 42 μm² per μm³ and ε is −1.0 + 6.8i for the polarisation that absorbs most. By 5 eV that cross-section has risen further, to 55. The sphere's plasmon needs ε₁ near −3.5 and a small ε₂.", "From 3.25 eV to 3.85 eV, ε₁ is negative for one polarisation and positive for another, and that is the widest of several such stretches. But to count as hyperbolic it has to be larger in size than ε₂ in both, and no such range is 0.05 eV wide. Within that stretch it comes nearest at 3.77 eV, where ε is 1.0 + 8.3i across c and −0.94 + 6.7i along c."]}, "run_times": {"this_property": ["Our DFT code, r²SCAN single point with independent-particle optics (3 atoms, 972 k-points, 24 empty bands): 5.8 min on 4 vCPUs (AMD EPYC)."]}}